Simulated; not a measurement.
{"formula": "CsRb3K2F6", "space_group": "C2/m", "property": "band gap", "method": {"name": "HSE06, without phonons or spin–orbit coupling, but for the values that name the coupling", "program": "dft"}, "notes": ["Coordinates of k are in the reciprocal axes of the conventional cell."], "structure": {"cell": {"a": 6.87, "b": 11.885, "c": 6.86, "beta": 109.59}, "sites": [["Cs", "2a", 0, 0, 0], ["Rb", "2d", 0, 0.5, 0.5], ["Rb", "4h", 0, 0.1644, 0.5], ["K", "4g", 0, 0.333, 0], ["F", "4i", 0.2729, 0, 0.7555], ["F", "8j", 0.2406, 0.3226, 0.7547]], "relaxed_in": "r²SCAN", "starting_structure": "a calculated one from the Alexandria database"}, "values": {"band_gap_eV": 7.58, "gap_type": "direct", "valence_top_at": "Γ", "conduction_bottom_at": "Γ", "least_direct_gap_eV": 7.58, "band_gap_with_spin_orbit_eV": 7.55}, "ground_state": {"method": "r²SCAN", "program": "dft", "energy_above_hull_meV_per_atom": 15, "band_gap_eV": 6.34, "magnetic_order": "none"}, "notes_on_the_results": {"notes": ["The valence bands are as high at the zone-boundary point k = (0, 1, 0), to within 0.01 eV.", "The gap with spin–orbit coupling is HSE06's, less the 0.03 eV that the coupling takes from the gap in r²SCAN on this structure."], "on_the_method": {"known_error": "In our tests on 19 halides to which it gave over 6 eV, HSE06 was 2 eV narrower than the measured gap on average."}}, "run_times": {"this_property": ["HSE06 single point with band energies (12 atoms, 3×3×3 k-mesh, bands at 7 k-points): 13 s on 16 vCPUs (Intel Xeon).", "r²SCAN+SOC single point with band energies (12 atoms, 36 k-points, with a search for the band edges over many further k-points): 22 s on 16 vCPUs (Intel Xeon).", "Together these used 9.3 vCPU-minutes.", "Of these, the runs added for a study of the band edges with spin–orbit coupling (methods run: r²SCAN+SOC) used 5.9 vCPU-minutes.", "A calculation may also rest on runs that weren't added for it."]}}